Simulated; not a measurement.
{"material": "amorphous SiO₂/largely crystalline HfO₂ with an oxide layer of 75% Y and 25% Ge", "family": "dipole layers between amorphous silica and largely crystalline hafnia", "design": {"dopant": "Y", "codopant": "Ge", "share": 25}, "added_cations_1e14_per_cm2": {"Ge": 1.81, "Y": 5.44}, "method": "Learned potentials made this structure. NEP89 quenched the two films, and PET-MAD relaxed them, and then, with every mass set to 25 u, melted the middle of the stack at 5000 K, held it at 3200 K for 4.5 ps, cooled it to 1400 K in 9 ps and then to 100 K, and relaxed it. r²SCAN at 500 eV (PAW, Γ point, dipole correction) then relaxed it for up to 12 steps, towards 0.12 eV/Å. Atoms tagged 0 stayed where the potentials put them, and those tagged 2 moved as one body. The undoped stacks' and crystalline oxides' values were calculated beforehand in the DFT code, with the same PAW files. A threshold shift is the vacuum step of a blank, which is the same stack with a layer of HfO₂, less this stack's.", "check_against_measurements": "This method missed its check: for six elements, differences between mean shifts were 0.32 V off, where 0.25 was allowed and predicting no change gives 0.44. That supports a large change's direction, and not its size. The other quantities are unchecked. No measured shift was compared for Ge. Measured with Y alone, in other stacks: −0.14 V for 0.1 nm of its oxide, and −0.22 V for 0.7 nm (Zheng et al., IEEE Transactions on Electron Devices, 2022).", "limits": "There is no silicon channel, gate metal or fixed charge, and the layer was put at the interface by hand. The potentials have no explicit long-range electrostatics. PET-MAD's energies favour large dipoles more than r²SCAN's do, so it probably exaggerates differences between layers. The slab's free faces can set its gap. The melt's height is fixed by an assumed volume for each oxide, which the added thickness mostly repeats.", "note": "This is one small glass. Its step scatters from glass to glass by 0.6 to 1.2 V, depending on the layer, so only the mean of many is a prediction. A state's shares are as the DFT code divides it among the atoms, and another division would give other shares.", "zero_of_the_shifts": "The blank only adds HfO₂ to HfO₂, which should shift nothing, yet its vacuum step lies 0.26 ± 0.05 V from that of the stack with no layer, for an unknown cause. So the zero of these shifts is unsure by about that much, and those from the blank were mostly more negative than the measured ones.", "threshold_shift_of_all_cells_V": {"mean": -0.322, "standard_error": 0.075, "cells": 128, "mean_from_the_stack_with_no_layer": -0.057}, "r2SCAN": {"vacuum_step_hafnia_less_silica_eV": -1.818, "slab_gap_eV": 3.758, "highest_filled_state_shares": {"Si": 0.01, "O": 0.96, "Hf": 0.0, "Y": 0.02, "Ge": 0.02}, "lowest_empty_state_shares": {"Si": 0.0, "O": 0.39, "Hf": 0.61, "Y": 0.0, "Ge": 0.0}, "threshold_shift_V": -0.095, "largest_force_left_eV_per_angstrom": 0.079, "dopants": {"Ge": {"effective_coordination_number": 4.38, "oxygen_bond_angstrom": 1.812, "share_of_its_oxygens_on_Si": 0.44, "share_of_its_oxygens_on_Hf": 0.22}, "Y": {"effective_coordination_number": 5.33, "oxygen_bond_angstrom": 2.267, "share_of_its_oxygens_on_Si": 0.31, "share_of_its_oxygens_on_Hf": 0.65}}, "Si_O_Si_bridges": 42, "oxygens_on_one_Si": 12, "O_O_bonds": 0}, "structure_from_the_learned_potentials": {"cell_angstrom": [10.5, 10.5, 29.0], "elements": "Si Si O O O O Si Si O Si Si Si O O Si O O O O O Si Si Si O Si Si O O Si Si O Si O O O O O Si Si O O O O O O O O O O O Si O Si O O O Si O O O Si O O O O O O O O Si Si O O O O O O O O Hf Hf O Hf Hf O O Hf O O Hf Hf O O O Hf O O O O O O O Hf O O Hf Hf Hf Hf O O Hf Hf O O O Hf Hf O O O O O O Hf O O Hf Hf O O O O Hf O O Hf O O O Hf O Hf O Y O O Y Y O O O Y Y O Y O Ge O O O O O O Ge", "tags": "010100010111011111010101011000001110111100011011101101011010000110011010122222112222222112211212121211111112222112212221112122121212211111221111111111111111111111111", "positions_angstrom": [[0.085, 1.847, 6.17], [1.009, 8.12, 9.184], [5.733, 1.923, 8.832], [2.867, 4.486, 11.931], [9.48, 2.924, 5.538], [9.494, 8.159, 6.11], [8.336, 3.964, 6.165], [1.851, 8.667, 12.026], [6.788, 7.422, 5.88], [3.597, 3.205, 11.272], [6.985, 1.872, 9.907], [3.436, 0.58, 12.438], [6.843, 3.628, 5.591], [3.248, 7.878, 11.768], [4.568, 8.585, 11.129], [1.534, 8.038, 15.457], [5.841, 8.034, 11.92], [5.472, 0.778, 18.167], [8.656, 5.58, 6.061], [6.71, 1.42, 13.751], [0.212, 9.227, 6.461], [2.89, 4.59, 13.568], [4.4, 2.756, 8.437], [1.699, 3.654, 14.116], [8.275, 7.118, 6.542], [8.712, 7.05, 9.672], [1.218, 8.947, 10.565], [4.267, 8.167, 5.098], [3.259, 9.254, 5.848], [3.869, 7.798, 8.217], [1.657, 8.867, 5.737], [5.261, 3.991, 5.852], [7.641, 9.623, 12.945], [8.261, 5.605, 10.192], [0.871, 7.749, 12.94], [4.216, 2.88, 5.227], [5.39, 9.415, 16.422], [7.58, 0.69, 12.512], [7.412, 8.133, 12.338], [3.616, 3.378, 9.683], [1.594, 2.156, 5.62], [10.28, 0.24, 5.974], [2.362, 7.375, 8.645], [4.708, 8.147, 9.565], [4.332, 10.196, 11.381], [8.092, 7.309, 8.162], [8.351, 1.501, 9.099], [2.685, 1.872, 11.672], [7.343, 3.312, 10.594], [3.715, 9.208, 7.419], [8.683, 4.194, 10.829], [8.263, 8.015, 10.915], [5.203, 6.975, 5.777], [9.3, 4.251, 12.302], [8.313, 3.641, 7.746], [2.183, 10.083, 12.763], [1.552, 7.421, 16.933], [0.012, 2.103, 7.771], [10.33, 7.05, 9.466], [4.516, 6.73, 7.217], [3.172, 1.799, 5.898], [5.078, 5.465, 5.152], [3.427, 1.845, 7.508], [2.639, 6.119, 14.028], [9.892, 3.536, 9.915], [3.462, 0.288, 5.341], [4.916, 3.97, 7.464], [5.089, 3.008, 11.862], [6.764, 0.8, 11.094], [9.313, 2.744, 8.639], [1.244, 6.918, 14.283], [0.502, 9.185, 8.079], [0.264, 6.106, 19.797], [4.276, 4.27, 22.089], [1.799, 2.515, 23.847], [4.608, 6.02, 23.901], [9.858, 2.512, 23.901], [1.799, 6.017, 23.847], [10.292, 4.372, 18.028], [9.119, 6.039, 18.436], [3.165, 9.516, 22.374], [7.048, 9.518, 23.845], [5.753, 7.766, 23.475], [0.501, 4.262, 23.476], [4.276, 0.768, 22.09], [1.748, 7.767, 21.888], [0.501, 7.763, 23.475], [10.455, 1.71, 17.183], [7.732, 2.613, 16.745], [0.504, 0.763, 23.476], [8.416, 9.516, 22.373], [8.058, 2.598, 20.253], [5.519, 6.027, 20.047], [9.528, 0.764, 22.089], [6.393, 4.164, 16.469], [6.998, 7.763, 21.888], [0.296, 2.404, 19.716], [1.799, 9.515, 23.847], [2.465, 3.679, 18.024], [7.05, 6.018, 23.848], [2.548, 8.202, 17.997], [0.082, 7.559, 17.67], [9.005, 2.66, 18.378], [2.841, 2.524, 20.24], [5.5, 2.45, 19.983], [1.451, 7.849, 19.822], [1.359, 4.182, 19.657], [3.164, 6.019, 22.374], [5.751, 0.766, 23.476], [4.607, 9.516, 23.9], [7.046, 2.515, 23.845], [4.329, 9.573, 18.214], [6.648, 7.765, 19.819], [9.859, 6.014, 23.898], [1.748, 4.266, 21.89], [5.536, 9.516, 19.89], [8.415, 2.513, 22.375], [8.415, 6.014, 22.373], [4.605, 2.519, 23.902], [8.072, 9.421, 20.228], [5.023, 2.582, 16.435], [7.844, 7.758, 18.056], [9.526, 4.262, 22.09], [8.126, 0.795, 18.454], [3.165, 2.518, 22.373], [6.998, 0.765, 21.889], [0.401, 9.62, 19.497], [5.75, 4.267, 23.477], [1.621, 0.785, 19.793], [6.995, 4.267, 21.891], [5.147, 5.889, 16.408], [1.748, 0.768, 21.889], [9.526, 7.765, 22.086], [6.47, 4.25, 19.944], [7.919, 5.729, 16.244], [2.794, 6.036, 19.953], [6.737, 0.724, 19.852], [7.72, 4.436, 18.392], [4.277, 7.768, 22.087], [9.858, 9.513, 23.9], [4.142, 2.402, 18.355], [8.132, 6.159, 20.213], [4.059, 5.986, 18.24], [2.842, 9.46, 20.266], [6.485, 0.859, 16.072], [2.899, 0.693, 18.224], [0.49, 0.859, 14.453], [9.234, 9.54, 18.075], [1.054, 3.974, 16.181], [2.202, 5.944, 17.009], [0.146, 5.886, 14.874], [9.709, 3.084, 14.956], [0.273, 2.336, 12.92], [6.496, 7.474, 16.093], [7.657, 7.091, 13.566], [8.61, 5.109, 14.198], [5.141, 7.666, 18.275], [9.783, 1.333, 15.567], [5.095, 4.264, 18.327], [8.627, 0.012, 15.953], [4.204, 1.245, 13.696], [9.012, 1.341, 12.359], [4.242, 4.019, 14.191], [6.666, 3.878, 14.445], [5.394, 2.758, 13.616]]}, "structure_after_r2SCAN": {"cell_angstrom": [10.5, 10.5, 29.0], "elements": "Si Si O O O O Si Si O Si Si Si O O Si O O O O O Si Si Si O Si Si O O Si Si O Si O O O O O Si Si O O O O O O O O O O O Si O Si O O O Si O O O Si O O O O O O O O Si Si O O O O O O O O Hf Hf O Hf Hf O O Hf O O Hf Hf O O O Hf O O O O O O O Hf O O Hf Hf Hf Hf O O Hf Hf O O O Hf Hf O O O O O O Hf O O Hf Hf O O O O Hf O O Hf O O O Hf O Hf O Y O O Y Y O O O Y Y O Y O Ge O O O O O O Ge", "tags": "010100010111011111010101011000001110111100011011101101011010000110011010122222112222222112211212121211111112222112212221112122121212211111221111111111111111111111111", "positions_angstrom": [[0.085, 1.847, 6.17], [1.006, 8.117, 9.171], [5.733, 1.923, 8.832], [2.658, 4.366, 11.86], [9.48, 2.924, 5.538], [9.494, 8.159, 6.11], [8.336, 3.964, 6.165], [1.781, 8.626, 11.994], [6.788, 7.422, 5.88], [3.464, 3.124, 11.214], [6.981, 1.853, 9.892], [3.359, 0.507, 12.44], [6.843, 3.628, 5.591], [3.167, 7.811, 11.76], [4.504, 8.506, 11.141], [1.323, 7.986, 15.337], [5.76, 7.894, 11.91], [5.1, 0.704, 17.992], [8.656, 5.58, 6.061], [6.575, 1.385, 13.655], [0.212, 9.227, 6.461], [2.71, 4.52, 13.487], [4.4, 2.756, 8.437], [1.557, 3.57, 14.087], [8.275, 7.118, 6.542], [8.707, 7.036, 9.664], [1.22, 8.984, 10.527], [4.267, 8.167, 5.098], [3.259, 9.254, 5.848], [3.869, 7.798, 8.217], [1.657, 8.867, 5.737], [5.261, 3.991, 5.852], [7.484, 9.55, 12.912], [8.29, 5.59, 10.224], [0.724, 7.708, 12.818], [4.216, 2.88, 5.227], [5.094, 9.344, 16.245], [7.466, 0.614, 12.471], [7.336, 8.062, 12.277], [3.529, 3.343, 9.639], [1.594, 2.156, 5.62], [10.28, 0.24, 5.974], [2.362, 7.375, 8.645], [4.688, 8.13, 9.574], [4.301, 10.111, 11.446], [8.092, 7.309, 8.162], [8.354, 1.497, 9.094], [2.607, 1.758, 11.618], [7.333, 3.282, 10.613], [3.715, 9.208, 7.419], [8.68, 4.161, 10.839], [8.19, 8.02, 10.861], [5.203, 6.975, 5.777], [9.266, 4.151, 12.328], [8.313, 3.641, 7.746], [2.116, 10.009, 12.795], [1.249, 7.376, 16.815], [0.012, 2.103, 7.771], [10.327, 7.054, 9.481], [4.516, 6.73, 7.217], [3.172, 1.799, 5.898], [5.078, 5.465, 5.152], [3.427, 1.845, 7.508], [2.426, 6.048, 13.923], [9.889, 3.514, 9.927], [3.462, 0.288, 5.341], [4.916, 3.97, 7.464], [4.97, 2.955, 11.782], [6.71, 0.744, 11.029], [9.313, 2.744, 8.639], [1.044, 6.866, 14.164], [0.502, 9.185, 8.079], [-0.143, 6.031, 19.651], [3.796, 4.202, 21.964], [1.319, 2.446, 23.722], [4.128, 5.951, 23.776], [9.378, 2.444, 23.777], [1.319, 5.949, 23.723], [9.93, 4.25, 17.897], [8.736, 5.947, 18.275], [2.685, 9.448, 22.249], [6.568, 9.45, 23.721], [5.273, 7.697, 23.351], [0.021, 4.194, 23.352], [3.795, 0.699, 21.965], [1.268, 7.699, 21.764], [0.02, 7.695, 23.35], [10.06, 1.319, 17.268], [7.466, 2.514, 16.61], [0.024, 0.694, 23.352], [7.936, 9.447, 22.249], [7.627, 2.516, 20.127], [5.112, 5.972, 19.876], [9.048, 0.696, 21.964], [6.114, 4.072, 16.384], [6.518, 7.695, 21.764], [-0.117, 2.35, 19.644], [1.319, 9.446, 23.722], [2.086, 3.574, 17.884], [6.57, 5.95, 23.724], [2.209, 8.175, 17.89], [-0.232, 7.479, 17.513], [8.653, 2.525, 18.301], [2.419, 2.447, 20.11], [5.084, 2.364, 19.84], [1.051, 7.78, 19.691], [0.967, 4.1, 19.524], [2.684, 5.951, 22.249], [5.27, 0.697, 23.352], [4.127, 9.447, 23.776], [6.566, 2.446, 23.721], [3.985, 9.506, 17.995], [6.287, 7.719, 19.677], [9.378, 5.945, 23.774], [1.268, 4.198, 21.766], [5.094, 9.437, 19.726], [7.935, 2.444, 22.25], [7.935, 5.946, 22.249], [4.125, 2.451, 23.777], [7.616, 9.358, 20.136], [4.756, 2.527, 16.306], [7.53, 7.717, 17.94], [9.046, 4.193, 21.965], [7.694, 0.685, 18.334], [2.685, 2.45, 22.249], [6.518, 0.697, 21.765], [-0.016, 9.536, 19.374], [5.27, 4.199, 23.353], [1.212, 0.697, 19.64], [6.515, 4.199, 21.766], [4.904, 5.795, 16.322], [1.268, 0.7, 21.764], [9.046, 7.696, 21.962], [6.072, 4.171, 19.805], [7.708, 5.672, 16.202], [2.402, 5.972, 19.831], [6.303, 0.626, 19.72], [7.346, 4.327, 18.272], [3.796, 7.699, 21.962], [9.378, 9.445, 23.776], [3.773, 2.317, 18.207], [7.7, 6.07, 20.067], [3.757, 5.935, 18.153], [2.377, 9.407, 20.174], [6.194, 0.776, 15.92], [2.54, 0.601, 18.103], [0.35, 0.768, 14.5], [8.922, 9.524, 17.868], [0.794, 4.015, 16.07], [1.919, 5.906, 16.909], [-0.052, 5.839, 14.768], [9.551, 2.969, 14.989], [0.176, 2.208, 12.918], [6.209, 7.408, 16.021], [7.623, 6.986, 13.453], [8.419, 5.033, 14.146], [4.844, 7.615, 18.076], [9.562, 1.205, 15.538], [4.713, 4.179, 18.208], [8.329, -0.084, 15.78], [4.086, 1.22, 13.7], [8.918, 1.23, 12.362], [4.097, 4.01, 14.064], [6.495, 3.831, 14.367], [5.251, 2.731, 13.528]]}, "run_times": ["melt and quench of 2 cells with the learned potential PET-MAD, 64 runs (165 atoms): 2,286 to 6,324 s each on 4 vCPUs (AMD EPYC, Intel Xeon).", "r²SCAN relaxation, 128 runs (165 atoms): 93 to 1,275 s each on 16 vCPUs (AMD EPYC, Intel Xeon).", "HSE06 single point, 4 runs (165 atoms): 415 to 929 s each on 16 vCPUs (AMD EPYC, Intel Xeon)."]}